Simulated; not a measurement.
{"formula": "SrNiCr2O8", "space_group": "R-3", "property": "relaxed structure and formation energy", "method": {"name": "r²SCAN+U (U = 2.4 eV on Ni and 1 eV on Cr)", "program": "dft", "known_error": "On oxides and halides with a U in our tests, it missed measured formation enthalpies by 0.03 eV per atom and volumes by 1% on average. Its competing phases and elements may have used any of our builds. Put on one zero, their energies agreed within 0.13 meV per atom in nine of ten, but about one magnetic run in fifty ended in another state."}, "notes": ["A learned potential took the relaxation's first steps, and DFT finished it. No distortion of lower symmetry was looked for, except any that an order of spins or orbitals brings, so the crystal may be unstable against one.", "The hull is built from a list of measured and predicted phases of these elements, in the same method. Most of those were relaxed by a learned potential and then loosely by DFT, which in a few left the potential's cell as it was.", "The energies of the metals with a U, and of O₂, F₂ and Cl₂, each have a shift that is fitted to measured formation enthalpies.", "A label such as O1 counts that element's sites, in the structure's order.", "The formation energy is relative to fcc Sr (ferromagnetic in r²SCAN, unlike the real metal; the moments lower that metal by about 8 meV per Sr atom), Ni's fitted energy, Cr's fitted energy and O₂'s fitted energy.", "Our list of phases has no other structure of this formula, so none was compared.", "In our tests on oxides of divalent Mn or Ni, the gap in r²SCAN with a U was mostly too narrow, by up to 1.8 eV.", "r²SCAN+U can choose the wrong magnetic order, or give one to a crystal that really has none."], "caution": "Some of these results are doubtful; see the notes after them.", "values": {"formation_energy_eV_per_atom": -1.965, "energy_above_hull_meV_per_atom": 57, "band_gap_eV": 2.58, "gap_is_direct": false, "least_direct_gap_eV": 2.6, "density_g_per_cm3": 4.26, "volume_Å3_per_atom": 12.3, "magnetic_order": "ferromagnetic", "kind_of_order_is_decided_in_this_method": false, "net_moment_μB_per_formula_unit": 2.0, "dimensions_of_bonding": 3, "is_polar": false, "nearest_neighbours_Å": {"Cr–O": 1.64, "Ni–O": 2.04, "Sr–O": 2.85}, "neighbours": {"Sr": "12 O (6 at 2.85 and 6 at 2.88 Å) [SrO₁₂ cuboctahedron]", "Ni": "6 O at 2.04 Å [NiO₆ octahedron]", "Cr": "4 O at 1.64 Å [CrO₄ tetrahedron]", "O1": "1 Cr at 1.64 Å and 3 Sr at 2.85 Å", "O2": "1 Cr at 1.64 Å, 1 Ni at 2.04 Å (Cr–O–Ni 127°) and 1 Sr at 2.88 Å"}, "shortest_distances_of_other_pairs_Å": {"Ni–Cr": 3.29, "Sr–Cr": 3.39}, "lowest_mixture_of_other_formulas": [{"formula": "NiCrO4", "space_group": "Cmcm", "share_of_atoms": 0.5, "formation_energy_eV_per_atom": -1.564, "structure_is_from": "the Materials Project"}, {"formula": "SrCrO4", "space_group": "P2_1/c", "share_of_atoms": 0.5, "formation_energy_eV_per_atom": -2.479, "structure_is_from": "the Materials Project"}], "energy_above_that_mixture_meV_per_atom": 57}, "structure": {"cell": {"a": 4.917, "c": 21.141}, "sites": [["Sr", "3a", 0, 0, 0], ["Ni", "3b", 0, 0, 0.5], ["Cr", "6c", 0, 0, 0.2458], ["O", "6c", 0, 0, 0.3233], ["O", "18f", 0.0095, 0.3504, 0.8903]], "relaxed_in": "r²SCAN+U (U = 2.4 eV on Ni and 1 eV on Cr)", "before_relaxation": {"source": "a calculated one from the Alexandria database", "space_group": "R-3", "cell": {"a": 4.993, "c": 21.561}, "sites": [["Sr", "3a", 0, 0, 0], ["Ni", "3b", 0, 0, 0.5], ["Cr", "6c", 0, 0, 0.2457], ["O", "6c", 0, 0, 0.323], ["O", "18f", 0.0087, 0.3516, 0.8905]]}}, "notes_on_the_results": {"notes": ["Through its 12 O, Sr shares edges with 6 Sr and 6 Cr, and corners with 6 Ni. Through its 6 O, Ni shares corners with 6 Sr and 6 Cr. Through its 4 O, Cr shares edges with 3 Sr, and corners with 3 Ni.", "The magnetic order is undecided, since the lowest states are too close to rank with confidence.", "Occupations of the d shells' natural orbitals, out of 1 for each spin, with U = 1 eV on Cr and 2.4 eV on Ni: Ni, majority 0.99 × 3, 0.98 × 2 and minority 0.99 × 3, 0.14 × 2; Cr, majority 0.45 × 2, 0.44, 0.43 × 2 and minority 0.45 × 2, 0.44, 0.42 × 2.", "The band gap runs from the top of the valence bands at the zone-boundary point k = (0, 0.5, 1) in the majority spin to the bottom of the conduction bands at a point near k = (0.45, −0.26, 0.5) in the other. The least direct gap within one spin lies at the zone-boundary point k = (0, 0.5, 1). Here k is in the reciprocal axes of the conventional cell."]}, "run_times": {"relaxation_and_ground_state": ["The learned potential PET-OMat, first guess at the structure, which DFT may not use (12 atoms): 15 s on 4 vCPUs (AMD EPYC).", "r²SCAN+U single point, 7 runs: from 7 s (12 atoms, 81 k-points, light settings) to 17 s (24 atoms, 49 k-points, spin-polarised, light settings) on 4 vCPUs (AMD EPYC), summing to 80 s.", "r²SCAN+U single point, 6 runs (spin-polarised): from 7 s (12 atoms, 256 k-points, light settings) to 46 s (48 atoms, 64 k-points, light settings) on 16 vCPUs (AMD EPYC), summing to 1.8 min.", "r²SCAN+U relaxation (12 atoms, 81 k-points, spin-polarised, 6 steps): 9 s on 16 vCPUs (AMD EPYC).", "r²SCAN+U single point with band energies, 2 runs (12 atoms, 256 k-points, spin-polarised): 11 s (bands at 39 k-points) and 12 s (bands at 70 k-points) on 16 vCPUs (AMD EPYC).", "Together these used 44 vCPU-minutes."]}}